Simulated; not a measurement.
{"formula": "BaAs2O6", "space_group": "P6_3/mcm", "property": "relaxed structure and formation energy", "method": {"name": "r²SCAN", "program": "dft", "known_error": "On oxides and halides in our tests, it missed measured formation enthalpies by 0.07 eV per atom and volumes by 1% on average. Its competing phases and elements may have used any of our builds. Put on one zero, their energies agreed within 0.13 meV per atom in nine of ten, but about one magnetic run in fifty ended in another state."}, "notes": ["A learned potential took the relaxation's first steps, and DFT finished it. No distortion of lower symmetry was looked for, except any that an order of spins or orbitals brings, so the crystal may be unstable against one.", "The hull is built from a list of measured and predicted phases of these elements, in the same method. Most of those were relaxed by a learned potential and then loosely by DFT, which in a few left the potential's cell as it was.", "The formation energy is relative to bcc Ba, black As (not its usual form) and O₂ molecules.", "The gap in r²SCAN is typically 20 to 30% too narrow, by our tests."], "caution": "Some of these results are doubtful; see the notes after them.", "structure": {"cell": {"a": 4.899, "c": 11.703}, "sites": [["Ba", "2a", 0, 0, 0.25], ["As", "4d", "1/3", "2/3", 0], ["O", "12k", 0.3872, 0, 0.0891]], "relaxed_in": "r²SCAN", "before_relaxation": {"source": "a calculated one from the Open Quantum Materials Database", "space_group": "P6_3/mcm", "cell": {"a": 4.94, "c": 11.442}, "sites": [["Ba", "2a", 0, 0, 0.25], ["As", "4d", "1/3", "2/3", 0], ["O", "12k", 0.3898, 0, 0.0928]]}}, "values": {"formation_energy_eV_per_atom": -1.915, "energy_above_hull_meV_per_atom": 0, "cohesive_energy_eV_per_atom": 4.67, "band_gap_eV": 4.3, "gap_is_direct": false, "least_direct_gap_eV": 4.57, "density_g_per_cm3": 5.23, "volume_Å3_per_atom": 13.51, "magnetic_order": "none", "dimensions_of_bonding": 3, "is_polar": false, "nearest_neighbours_Å": {"As–O": 1.84, "Ba–O": 2.67}, "neighbours": {"Ba": "6 O at 2.67 Å [BaO₆ trigonal prism; 6 more O at 3.54 Å]", "As": "6 O at 1.84 Å [AsO₆ octahedron, angles 80 to 100°]", "O": "2 As at 1.84 Å (100° apart) and 1 Ba at 2.67 Å"}, "lowest_mixture_of_other_formulas": [{"formula": "Ba2As2O7", "space_group": "P-1", "share_of_atoms": 0.611, "formation_energy_eV_per_atom": -2.28, "structure_is_from": "the Materials Project"}, {"formula": "As2O5", "space_group": "P2_12_12_1", "share_of_atoms": 0.389, "formation_energy_eV_per_atom": -1.209, "structure_is_from": "the Materials Project"}], "energy_above_that_mixture_meV_per_atom": -52}, "notes_on_the_results": {"notes": ["Through its 6 O, Ba shares corners with 12 As. Through its 6 O, As shares edges with 3 As, and corners with 6 Ba.", "Another structure of this formula, one built by analogy with a form of SrAs₂O₆, in space group P-31m, lies 4 meV per atom above the crystal, which counts as a tie, and has nearly the same volume.", "Another structure of this formula, one from the Materials Project in space group C2/c, lies 10 meV per atom above the crystal.", "The relaxed crystal is itself among the listed phases, one built by analogy with a form of SrAs₂O₆.", "No moments survive from a start with parallel spins.", "The band gap is indirect, from K to Γ. The least direct gap lies at Γ."]}, "run_times": {"relaxation_and_ground_state": ["The learned potential PET-MAD, first guess at the structure, which DFT may not use (18 atoms): 16 s on 4 vCPUs (AMD EPYC).", "r²SCAN single point, 2 runs (18 atoms): 14 s (50 k-points, spin-polarised) and 18 s (256 k-points) on 4 vCPUs (AMD EPYC).", "r²SCAN relaxation (18 atoms, 50 k-points, 5 steps): 14 s on 4 vCPUs (AMD EPYC).", "r²SCAN single point with band energies, 2 runs (18 atoms, 50 k-points): 14 s (bands at 20 k-points) and 21 s (bands at 46 k-points) on 4 vCPUs (AMD EPYC).", "Together these used 6.5 vCPU-minutes."]}}